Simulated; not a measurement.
{"formula": "ZnIn2Se4", "space_group": "I-4", "property": "surface energy and band edges", "of": {"face": "(1 0 1)", "terminations": ["Se, with Zn at 0.67 Å beneath it as cut", "Se, with In at 0.78 Å beneath it as cut"]}, "method": {"name": "r²SCAN+rVV10 on a slab", "program": "dft"}, "notes": ["The cut breaks 2.7 In–Se (2.60 Å) and 2.7 Zn–Se (2.46 Å) bonds per nm², for the two new faces together.", "The slab's two sides differ, so its energy and stress are their means, and any pair of numbers is in the order of the terminations.", "The slab is bare and stoichiometric. A learned potential (PET-OMat) chose its cut.", "The remaining notes are on the crystal's structure and ground state.", "The gap in r²SCAN+rVV10 is typically 20 to 30% too narrow, by our tests."], "caution": "Some of these results are doubtful; see the notes after them.", "structure": {"cell": {"a": 5.702, "c": 11.535}, "sites": [["Zn", "2a", 0, 0, 0], ["In", "2b", 0, 0, 0.5], ["In", "2c", 0, 0.5, 0.25], ["Se", "8g", 0.2153, 0.2635, 0.8685]], "relaxed_in": "r²SCAN+rVV10", "starting_structure": "a measured one from the Crystallography Open Database", "slab": {"atoms": 28, "thickness_A": 20.4, "surface_cell": {"a": 5.7, "b": 7.04, "gamma": 113.9}}}, "values": {"mean_surface_energy_J_per_m2": null, "ionisation_energy_eV": null, "electron_affinity_eV": null}, "ground_state": {"method": "r²SCAN+rVV10", "program": "dft", "energy_above_hull_meV_per_atom": 0, "magnetic_order": "none"}, "notes_on_the_results": {"notes": ["As cut, the slab has an electric field inside, from a polar cut or from charge that passes between its sides, and it wasn't relaxed. Another termination of this face needn't have one. Such a field tilts a slab's levels, and makes its energy depend on its thickness. So its figures are unreliable, and none is given as a value."], "on_the_method": {"known_error": "None applies, since it gives no value."}}, "run_times": {"this_property": ["The learned potential PET-OMat, first guess at the structure, which DFT may not use (7 atoms): 10 s on 4 vCPUs (AMD EPYC).", "The learned potential PET-OMat, screening and relaxations of candidate slabs, 4 runs (at most 128 atoms): from 44 s (1 face) to 4.1 min (14 faces) on 16 vCPUs, summing to 7.1 min.", "r²SCAN+rVV10 single point, 24 runs: from 8 s (14 atoms, 40 k-points) to 2.8 min (56 atoms, 50 k-points, cell with vacuum) on 16 vCPUs, summing to 22 min.", "r²SCAN+rVV10 single point, 5 runs: from 10 s (7 atoms, 72 k-points) to 17 s (7 atoms, 80 k-points) on 4 vCPUs (AMD EPYC), summing to 66 s.", "r²SCAN+rVV10 relaxation in a fixed cell, 6 runs (cell with vacuum): from 27 s (28 atoms, 6 k-points, 5 steps) to 2.3 min (84 atoms, 4 k-points, 8 steps) on 16 vCPUs (AMD EPYC), summing to 6.8 min.", "r²SCAN+rVV10 single point with band energies, 3 runs (cell with vacuum): from 78 s (42 atoms, 8 k-points, bands at 18 k-points) to 3.8 min (84 atoms, 6 k-points, bands at 14 k-points) on 16 vCPUs (AMD EPYC), summing to 7.3 min.", "r²SCAN+rVV10 single point with band energies, 2 runs (7 atoms, bands at 1 k-point): 9 s (75 k-points) and 10 s (4×4×4 k-mesh) on 4 vCPUs (AMD EPYC).", "HSE06 single point, 4 runs: from 18 s (7 atoms, 75 k-points) to 3.4 min (56 atoms, 4 k-points, cell with vacuum) on 16 vCPUs, summing to 9.0 min.", "Together these used 14 vCPU-hours.", "These runs were for 7 cuts of its faces together."]}}